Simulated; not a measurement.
{"formula": "SrPb2S3", "space_group": "Immm", "property": "electric field gradients and quadrupole couplings", "method": {"name": "r²SCAN+rVV10", "program": "dft", "known_error": "In our tests on 74 crystals, 83 quadrupole couplings of various elements lay typically 10% from the measured ones, and within 25% four times in five, though small ones can be far off."}, "notes": ["The gradients are for atoms at rest. Vzz is the tensor's principal value of largest size. A coupling is the size of eQVzz/h, for the isotope's tabulated quadrupole moment Q (Stone, IAEA, INDC(NDS)-0833, 2021). A site's number counts its element's sites in the structure's order.", "Spin–orbit coupling is left out, which can move the gradients at and beside Pb. In our tests it moved some heavy elements' by next to nothing, and Bi's in Bi₂Se₃ by over half.", "We haven't compared a gradient at Pb with measurement, so the known error doesn't cover it.", "The remaining notes are on the crystal's structure and ground state.", "Without spin–orbit coupling, the gap in r²SCAN+rVV10 of a compound of Pb, Bi or Po can be far wider than the real one, as it is in PbTe and Bi₂Te₃.", "With spin–orbit coupling a gap in r²SCAN+rVV10 is usually too narrow, so it needn't be nearer the real one than the gap without."], "values": {"sites": {"Sr": {"Vzz_1e21_V_per_m2": -0.46, "asymmetry": 0.08, "isotope": "87Sr", "quadrupole_coupling_size_MHz": 3.37, "highest_NQR_line_MHz": 0.561}, "Pb": {"Vzz_1e21_V_per_m2": -2.42, "asymmetry": 0.01}, "S1": {"Vzz_1e21_V_per_m2": -6.35, "asymmetry": 0.02, "Vzz_axis": "along b (towards a neighbouring Sr)", "isotope": "33S", "quadrupole_coupling_size_MHz": 10.7, "highest_NQR_line_MHz": 5.33}, "S2": {"Vzz_1e21_V_per_m2": 3.42, "asymmetry": 0.12, "Vzz_axis": "along b (towards a neighbouring Pb)", "isotope": "33S", "quadrupole_coupling_size_MHz": 5.75, "highest_NQR_line_MHz": 2.88}}}, "structure": {"cell": {"a": 4.223, "b": 5.963, "c": 12.685}, "sites": [["Sr", "2a", 0, 0, 0], ["Pb", "4i", 0, 0, 0.3332], ["S", "2d", 0.5, 0, 0.5], ["S", "4j", 0.5, 0, 0.1661]], "relaxed_in": "r²SCAN+rVV10", "starting_structure": "a calculated one from the Alexandria database"}, "ground_state": {"method": "r²SCAN+rVV10", "program": "dft", "energy_above_hull_meV_per_atom": 9, "magnetic_order": "none"}, "notes_on_the_results": {"notes": ["By Löwdin's projections, S1's p orbital along the axis of Vzz holds 1.71 electrons, and the two across it 1.52 each on average; S2's p orbital along the axis of Vzz holds 1.52 electrons, and the two across it 1.62 each on average. These counts move charge from anions to cations, so they compare only between sites with like neighbours, and to about 0.03 electron. In our tests an imbalance of under 0.2 electron followed the gradient poorly."]}, "run_times": {"this_property": ["r²SCAN+rVV10 single point with electric field gradients (6 atoms, 243 k-points): 5 s on 4 vCPUs (AMD EPYC).", "r²SCAN+rVV10 single point (6 atoms, 243 k-points): 7 s on 4 vCPUs (AMD EPYC).", "Together these used 48 vCPU-seconds."]}}